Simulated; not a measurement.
{"material": "KTa₀.₅Nb₀.₅O₃/La₀.₅Bi₀.₅GaO₃ on La₀.₅Bi₀.₅GaO₃(001)", "family": "junctions of perovskite oxides", "design": {"substrate": "La0.5Bi0.5GaO3", "face": "001", "first": "KTa0.5Nb0.5O3", "second": "La0.5Bi0.5GaO3"}, "junction": "KTa₀.₅Nb₀.₅O₃/La₀.₅Bi₀.₅GaO₃ on La₀.₅Bi₀.₅GaO₃(001)", "structure": "perovskite", "substrate": "La₀.₅Bi₀.₅GaO₃", "face": "(001)", "method": {"program": "dft", "version": "0.2.0 for most permittivities and relaxations of superlattices", "settings": "PAW at 520 eV. Each layer is relaxed in r²SCAN as a strained bulk crystal. Its band edges are those of a dielectric-dependent hybrid, which is PBE0 with its share of exact exchange set once to the inverse of the layer's electronic permittivity in r²SCAN. r²SCAN adds the shifts from a finer k-mesh and from spin–orbit coupling. The potentials at the atoms of an r²SCAN superlattice line up the two layers, whose middles are held while the interfaces relax, and the barriers are the mean of its two interfaces'."}, "check_against_measurements": {"summary": "The barrier for holes was compared with five measured junctions (Schafranek et al., 2011; Treske et al., 2015; Baniecki et al., 2017; Kim et al., 2019; Hoffmann et al., 2026), which are too few for a verdict. Two of the five are photoemission values that their authors think 0.3 and 0.4 eV too small, and two more junctions were left out since laboratories disagree. Its mean error was 0.58 eV in a value, more than the measured values' mean size of 0.34 eV, and 0.43 eV in a change between two junctions, which beats predicting no change (0.73 eV) only through one of the five. Two barriers calculated as 1.1 eV were measured as 0.16 and 0.30 eV, and one calculated as −0.54 eV as 0.15 eV. HSE06, which hadn't been chosen beforehand, did better on the same five, with 0.37 eV in a value and 0.16 eV in a change. The barrier for electrons did worse than predicting no change, with a mean error of 1.2 eV on six junctions, whose values were derived from valence offsets and gaps, or from tunnelling fits that their authors call underestimates (Kim et al., 2017 and 2019; Cho et al., 2021). Alloys and the gaps are unchecked.", "properties": {"barrier for holes": {"bar": "missed, with too few cases, an error in a change of 0.43 eV, against a bar of 0.35 and 0.73 for predicting no change, and an error in a value of 0.58 eV, against a bar of 0.17", "least_change_taken_as_resolved": "0.75 eV"}}, "failed": {"barrier for electrons": "an error in a change of 0.83 eV, against a bar of 0.13 and 0.27 for predicting no change"}}, "warnings": "An alloy is one small ordered cell, the interfaces are undoped, and the atoms don't vibrate. Whether a layer could be grown, or would relax its strain, separate or take another structure, is untested. Each bulk layer keeps a centre of inversion, so a ferroelectric is calculated unpolarised. The superlattice's free planes can polarise. In five junctions with a titanate, barring their moves in the plane changed the r²SCAN line-up by up to 0.05 eV. Relaxed in the DFT code's r²SCAN, eleven alloys' lattice constants lay from 0.1% below to 0.8% above the interpolated ones, so an alloy's strains can be out by that much. Two B cations in equal amounts are in rock-salt order, whose gap may be far from a random alloy's. The layers share an AO plane at one interface and a BO₂ plane at the other, and the barriers are the mean of the two. Those planes leave no charge even where the cations' valences differ, so any electron gas is left out.", "definitions": "The barrier for electrons is the second layer's conduction edge less the first's, and that for holes is the first's valence edge less the second's. Of the four methods, the last is the result, and the only one that the check against measurements speaks of. The substrate only sets the lattice in the plane. Strain is positive under tension, against a lattice that in an alloy is interpolated linearly between calculated ones.", "barriers_from_the_first_layer_into_the_second_eV": {"r²SCAN": {"electrons": 2.183, "holes": -0.648}, "HSE06": {"electrons": 2.161, "holes": -0.795}, "dielectric-dependent hybrid": {"electrons": 2.144, "holes": -0.783}, "that hybrid with spin–orbit coupling": {"electrons": 1.458, "holes": -0.775}}, "calculated_alignment": "staggered (type II)", "layers": [{"material": "KTa₀.₅Nb₀.₅O₃", "is_an_ordered_model_of_an_alloy": true, "strains_along_the_cell_vectors_in_the_plane_percent": [-2.66, -2.66], "principal_strains_in_the_plane_percent": [-2.66, -2.66], "strain_along_the_growth_percent": 1.07, "mean_bonds_A": {"Ta–O": 1.967, "Nb–O": 1.969}, "mean_B_O_B_angles_degrees": {"in the plane": 179.9, "across the plane": 180.0}, "electronic_permittivity_r2scan": 5.22, "share_of_exact_exchange": 0.192, "orbitals_of_the_edges_r2scan": {"valence": {"O 2p": 0.999}, "conduction": {"Ta 5d": 0.428, "Nb 4d": 0.567}}, "gap_eV": {"r²SCAN": 2.311, "HSE06": 3.239, "dielectric-dependent hybrid": 3.482, "that hybrid with spin–orbit coupling": 3.399}, "structure_before_relaxing_A": {"symbols": ["O", "O", "O", "O", "O", "O", "O", "O", "O", "O", "O", "O", "Ta", "Nb", "Nb", "Ta", "K", "K", "K", "K"], "cell": [[5.497, 0.0, 0.0], [0.0, 5.497, 0.0], [0.0, 0.0, 8.116047]], "positions": [[1.236825, 1.511675, -0.202903], [3.985325, 1.236825, 0.202903], [1.511675, 4.260175, -0.202903], [4.260175, 3.985325, 0.202903], [0.274848, 0.0, 2.029012], [2.473652, 2.7485, 2.029012], [1.236825, 1.511675, 4.260926], [3.985325, 1.236825, 3.855121], [1.511675, 4.260175, 4.260926], [4.260175, 3.985325, 3.855121], [-0.274848, 0.0, 6.087035], [3.023348, 2.7485, 6.087035], [0.0, 0.0, 0.0], [2.7485, 2.7485, 0.0], [0.0, 0.0, 4.058023], [2.7485, 2.7485, 4.058023], [2.7485, 0.0, 2.029012], [0.0, 2.7485, 2.029012], [2.7485, 0.0, 6.087035], [0.0, 2.7485, 6.087035]]}, "structure_after_relaxing_A": {"symbols": ["O", "O", "O", "O", "O", "O", "O", "O", "O", "O", "O", "O", "Ta", "Nb", "Nb", "Ta", "K", "K", "K", "K"], "cell": [[5.497, 0.0, 0.0], [0.0, 5.497, 0.0], [0.000175, 0.0, 8.071087]], "positions": [[1.373981, 1.377408, 8.071077], [4.119634, 1.373815, 2.8e-05], [1.377541, 4.123185, 8.071059], [4.123194, 4.119592, 9e-06], [5.2e-05, 4e-06, 2.010929], [2.748536, 2.748504, 2.024614], [1.371221, 1.374685, 4.035571], [4.122394, 1.371092, 4.035534], [1.374781, 4.125908, 4.035552], [4.125954, 4.122315, 4.035515], [5.497123, -4e-06, 6.060157], [2.748639, 2.748496, 6.046472], [0.0, 0.0, -0.0], [2.7485, 2.7485, 0.0], [8.7e-05, 0.0, 4.035543], [2.748587, 2.7485, 4.035543], [2.748523, -8e-06, 2.017755], [6.4e-05, 2.748492, 2.017789], [2.748652, 8e-06, 6.053332], [0.000111, 2.748508, 6.053298]]}}, {"material": "La₀.₅Bi₀.₅GaO₃", "is_an_ordered_model_of_an_alloy": true, "strains_along_the_cell_vectors_in_the_plane_percent": [0.0, 0.0], "principal_strains_in_the_plane_percent": [0.0, 0.0], "strain_along_the_growth_percent": 0.23, "mean_bonds_A": {"Ga–O": 1.99}, "mean_B_O_B_angles_degrees": {"in the plane": 155.5, "across the plane": 155.4}, "electronic_permittivity_r2scan": 5.34, "share_of_exact_exchange": 0.187, "orbitals_of_the_edges_r2scan": {"valence": {"O 2p": 0.841, "La 4f": 0.006, "Bi 6s": 0.134}, "conduction": {"O 2s": 0.064, "O 2p": 0.128, "Ga 4p": 0.022, "La 5d": 0.074, "La 4f": 0.077, "Bi 6p": 0.629}}, "gap_eV": {"r²SCAN": 3.845, "HSE06": 4.605, "dielectric-dependent hybrid": 4.843, "that hybrid with spin–orbit coupling": 4.082}, "structure_before_relaxing_A": {"symbols": ["O", "O", "O", "O", "O", "O", "O", "O", "O", "O", "O", "O", "Ga", "Ga", "Ga", "Ga", "La", "Bi", "La", "Bi"], "cell": [[5.497, 0.0, 0.0], [0.0, 5.497, 0.0], [0.0, 0.0, 7.774]], "positions": [[1.236825, 1.511675, -0.194348], [3.985325, 1.236825, 0.194348], [1.511675, 4.260175, -0.194348], [4.260175, 3.985325, 0.194348], [0.274852, 0.0, 1.9435], [2.473648, 2.7485, 1.9435], [1.236825, 1.511675, 4.081348], [3.985325, 1.236825, 3.692652], [1.511675, 4.260175, 4.081348], [4.260175, 3.985325, 3.692652], [-0.274852, 0.0, 5.8305], [3.023352, 2.7485, 5.8305], [0.0, 0.0, 0.0], [2.7485, 2.7485, 0.0], [0.0, 0.0, 3.887], [2.7485, 2.7485, 3.887], [2.7485, 0.0, 1.9435], [0.0, 2.7485, 1.9435], [2.7485, 0.0, 5.8305], [0.0, 2.7485, 5.8305]]}, "structure_after_relaxing_A": {"symbols": ["O", "O", "O", "O", "O", "O", "O", "O", "O", "O", "O", "O", "Ga", "Ga", "Ga", "Ga", "La", "Bi", "La", "Bi"], "cell": [[5.497, 0.0, 0.0], [0.0, 5.497, 0.0], [0.0, 0.0, 7.791806]], "positions": [[1.163069, 1.584994, 7.469744], [3.906419, 1.161682, 0.267566], [1.590581, 4.335318, 7.524239], [4.333931, 3.912006, 0.322061], [0.373529, 0.149759, 1.947951], [2.302505, 2.785338, 1.947951], [1.163069, 1.584994, 4.217964], [3.906419, 1.161682, 3.628336], [1.590581, 4.335318, 4.163469], [4.333931, 3.912006, 3.573842], [5.123471, -0.149759, 5.843854], [3.194495, 2.711662, 5.843854], [-0.0, -0.0, 0.0], [2.7485, 2.7485, 0.0], [-0.0, -0.0, 3.895903], [2.7485, 2.7485, 3.895903], [2.793052, -0.176911, 1.947951], [-0.011001, 2.513268, 1.947951], [2.703948, 0.176911, 5.843854], [0.011001, 2.983732, 5.843854]]}}], "superlattice": {"thicknesses_A": {"KTa₀.₅Nb₀.₅O₃": 22.2, "La₀.₅Bi₀.₅GaO₃": 25.3}, "atoms_held": [1, 3, 6, 8, 11, 14, 17, 20, 23, 26, 29, 31, 34, 36, 39, 42, 45, 48, 51, 53, 56, 59, 63, 66, 70, 73, 76, 79, 82, 85, 89, 92, 95, 98, 102, 105, 108, 111, 115, 118], "structure_before_relaxing_A": {"symbols": ["O", "O", "O", "O", "O", "O", "O", "O", "O", "O", "O", "O", "O", "O", "O", "O", "O", "O", "O", "O", "O", "O", "O", "O", "O", "O", "O", "O", "O", "O", "O", "O", "O", "Ta", "Ta", "Ta", "Nb", "Nb", "Nb", "Nb", "Nb", "Ta", "Ta", "Ta", "K", "K", "K", "K", "K", "K", "K", "K", "K", "K", "K", "O", "O", "O", "O", "O", "O", "O", "O", "O", "O", "O", "O", "O", "O", "O", "O", "O", "O", "O", "O", "O", "O", "O", "O", "O", "O", "O", "O", "O", "O", "O", "O", "O", "O", "O", "O", "O", "O", "O", "Ga", "Ga", "Ga", "Ga", "Ga", "Ga", "Ga", "Ga", "Ga", "Ga", "Ga", "Ga", "Ga", "La", "La", "La", "Bi", "Bi", "Bi", "La", "La", "La", "La", "Bi", "Bi", "Bi"], "cell": [[5.497, 0.0, 0.0], [0.0, 5.497, 0.0], [0.000481, 0.0, 47.518859]], "positions": [[1.374287, 1.377408, 47.518849], [1.373981, 1.377408, 8.071077], [1.374156, 1.377408, 16.142164], [4.119809, 1.373815, 8.071115], [4.119984, 1.373815, 16.142202], [1.377847, 4.123185, 47.518831], [1.377541, 4.123185, 8.071059], [1.377716, 4.123185, 16.142146], [4.123369, 4.119592, 8.071096], [4.123544, 4.119592, 16.142183], [5.2e-05, 4e-06, 2.010929], [0.000227, 4e-06, 10.082016], [0.000402, 4e-06, 18.153103], [2.748536, 2.748504, 2.024614], [2.748711, 2.748504, 10.095701], [2.748886, 2.748504, 18.166788], [1.371221, 1.374685, 4.035571], [1.371396, 1.374685, 12.106658], [1.371571, 1.374685, 20.177745], [4.122394, 1.371092, 4.035534], [4.122569, 1.371092, 12.106621], [4.122744, 1.371092, 20.177708], [1.374781, 4.125908, 4.035552], [1.374956, 4.125908, 12.106639], [1.375131, 4.125908, 20.177726], [4.125954, 4.122315, 4.035515], [4.126129, 4.122315, 12.106602], [4.126304, 4.122315, 20.177689], [0.000123, 5.496996, 6.060157], [0.000298, 5.496996, 14.131244], [2.748639, 2.748496, 6.046472], [2.748814, 2.748496, 14.117559], [2.748989, 2.748496, 22.188646], [0.0, -0.0, 0.0], [0.000175, -0.0, 8.071087], [0.00035, -0.0, 16.142174], [2.748675, 2.7485, 8.071087], [2.74885, 2.7485, 16.142174], [8.7e-05, -0.0, 4.035543], [0.000262, -0.0, 12.10663], [0.000437, -0.0, 20.177717], [2.748587, 2.7485, 4.035543], [2.748762, 2.7485, 12.10663], [2.748937, 2.7485, 20.177717], [2.748523, 5.496992, 2.017755], [2.748698, 5.496992, 10.088842], [2.748873, 5.496992, 18.159929], [6.4e-05, 2.748492, 2.017789], [0.000239, 2.748492, 10.088876], [0.000414, 2.748492, 18.159963], [2.748652, 8e-06, 6.053332], [2.748827, 8e-06, 14.124419], [0.000111, 2.748508, 6.053298], [0.000286, 2.748508, 14.124385], [0.000461, 2.748508, 22.195472], [1.16355, 1.584994, 23.821379], [1.16355, 1.584994, 31.613185], [1.16355, 1.584994, 39.404991], [3.9069, 1.161682, 24.411007], [3.9069, 1.161682, 32.202813], [3.9069, 1.161682, 39.994619], [3.906419, 1.161682, 0.267566], [1.591062, 4.335318, 23.875874], [1.591062, 4.335318, 31.66768], [1.591062, 4.335318, 39.459486], [4.334412, 3.912006, 24.465502], [4.334412, 3.912006, 32.257308], [4.334412, 3.912006, 40.049114], [4.333931, 3.912006, 0.322061], [0.37401, 0.149759, 26.091392], [0.37401, 0.149759, 33.883198], [0.37401, 0.149759, 41.675004], [2.302986, 2.785338, 26.091392], [2.302986, 2.785338, 33.883198], [2.302986, 2.785338, 41.675004], [1.16355, 1.584994, 28.361405], [1.16355, 1.584994, 36.153211], [1.16355, 1.584994, 43.945017], [3.9069, 1.161682, 27.771777], [3.9069, 1.161682, 35.563583], [3.9069, 1.161682, 43.355389], [1.591062, 4.335318, 28.30691], [1.591062, 4.335318, 36.098716], [1.591062, 4.335318, 43.890522], [4.334412, 3.912006, 27.717283], [4.334412, 3.912006, 35.509089], [4.334412, 3.912006, 43.300895], [5.123952, 5.347241, 22.195489], [5.123952, 5.347241, 29.987295], [5.123952, 5.347241, 37.779101], [5.123952, 5.347241, 45.570907], [3.194976, 2.711662, 29.987295], [3.194976, 2.711662, 37.779101], [3.194976, 2.711662, 45.570907], [0.000481, -0.0, 24.143441], [0.000481, -0.0, 31.935247], [0.000481, -0.0, 39.727053], [2.748981, 2.7485, 24.143441], [2.748981, 2.7485, 31.935247], [2.748981, 2.7485, 39.727053], [2.7485, 2.7485, 0.0], [0.000481, -0.0, 28.039344], [0.000481, -0.0, 35.83115], [0.000481, -0.0, 43.622956], [2.748981, 2.7485, 28.039344], [2.748981, 2.7485, 35.83115], [2.748981, 2.7485, 43.622956], [2.793533, 5.320089, 26.091392], [2.793533, 5.320089, 33.883198], [2.793533, 5.320089, 41.675004], [5.48648, 2.513268, 26.091392], [5.48648, 2.513268, 33.883198], [5.48648, 2.513268, 41.675004], [2.704429, 0.176911, 22.195489], [2.704429, 0.176911, 29.987295], [2.704429, 0.176911, 37.779101], [2.704429, 0.176911, 45.570907], [0.011482, 2.983732, 29.987295], [0.011482, 2.983732, 37.779101], [0.011482, 2.983732, 45.570907]]}, "structure_after_relaxing_A": {"symbols": ["O", "O", "O", "O", "O", "O", "O", "O", "O", "O", "O", "O", "O", "O", "O", "O", "O", "O", "O", "O", "O", "O", "O", "O", "O", "O", "O", "O", "O", "O", "O", "O", "O", "Ta", "Ta", "Ta", "Nb", "Nb", "Nb", "Nb", "Nb", "Ta", "Ta", "Ta", "K", "K", "K", "K", "K", "K", "K", "K", "K", "K", "K", "O", "O", "O", "O", "O", "O", "O", "O", "O", "O", "O", "O", "O", "O", "O", "O", "O", "O", "O", "O", "O", "O", "O", "O", "O", "O", "O", "O", "O", "O", "O", "O", "O", "O", "O", "O", "O", "O", "O", "Ga", "Ga", "Ga", "Ga", "Ga", "Ga", "Ga", "Ga", "Ga", "Ga", "Ga", "Ga", "Ga", "La", "La", "La", "Bi", "Bi", "Bi", "La", "La", "La", "La", "Bi", "Bi", "Bi"], "cell": [[5.497, 0.0, 0.0], [0.0, 5.497, 0.0], [0.000481, 0.0, 47.518859]], "positions": [[1.400665, 1.365579, 47.285704], [1.373981, 1.377408, 8.071077], [1.359318, 1.389731, 16.131319], [4.119809, 1.373815, 8.071115], [4.106805, 1.361531, 16.138508], [1.411265, 4.1578, 47.309555], [1.377541, 4.123185, 8.071059], [1.389152, 4.135676, 16.124723], [4.123369, 4.119592, 8.071096], [4.133856, 4.10731, 16.147428], [0.073716, 0.015319, 2.017683], [0.000227, 4e-06, 10.082016], [0.020397, -0.004631, 18.14683], [2.686598, 2.745637, 2.057275], [2.748711, 2.748504, 10.095701], [2.721726, 2.739116, 18.158139], [1.369588, 1.369527, 4.075939], [1.371396, 1.374685, 12.106658], [1.610114, 1.13093, 20.296654], [4.131736, 1.373433, 4.02554], [4.122569, 1.371092, 12.106621], [4.313353, 1.555419, 20.11215], [1.364385, 4.130577, 4.069947], [1.374956, 4.125908, 12.106639], [1.196283, 3.939875, 20.201349], [4.127526, 4.136345, 4.019258], [4.126129, 4.122315, 12.106602], [3.888414, 4.345524, 20.193524], [-0.012366, 5.497851, 6.070448], [0.000298, 5.496996, 14.131244], [2.758146, 2.751653, 6.067159], [2.748814, 2.748496, 14.117559], [2.8397, 2.733584, 22.118357], [-0.010205, 0.032548, 0.1242], [0.000175, 0.0, 8.071087], [-0.00024, 0.000577, 16.131097], [2.748675, 2.7485, 8.071087], [2.745202, 2.748535, 16.129979], [0.006169, 0.005944, 4.115946], [0.000262, 0.0, 12.10663], [-0.011785, -0.001726, 20.176965], [2.745547, 2.752919, 3.975935], [2.748762, 2.7485, 12.10663], [2.750421, 2.744515, 20.173556], [2.762427, 5.50027, 2.010842], [2.748698, 5.496992, 10.088842], [2.745384, 5.499661, 18.116023], [-0.013165, 2.765939, 1.98881], [0.000239, 2.748492, 10.088876], [-0.002672, 2.755983, 18.108048], [2.749642, 0.001878, 6.060667], [2.748827, 8e-06, 14.124419], [-0.000855, 2.751006, 6.060044], [0.000286, 2.748508, 14.124385], [0.010598, 2.737171, 22.343943], [1.39772, 1.351283, 24.092764], [1.16355, 1.584994, 31.613185], [1.153303, 1.594545, 39.427643], [4.03, 1.254296, 24.277433], [3.9069, 1.161682, 32.202813], [3.894951, 1.15616, 39.963616], [4.115588, 1.37255, -0.012089], [1.510578, 4.23426, 24.027323], [1.591062, 4.335318, 31.66768], [1.584047, 4.332009, 39.463425], [4.110247, 4.132042, 24.315315], [4.334412, 3.912006, 32.257308], [4.319446, 3.926735, 40.03477], [4.127481, 4.126299, -0.000572], [0.271576, 0.167172, 26.141724], [0.37401, 0.149759, 33.883198], [0.342614, 0.158147, 41.646349], [2.398507, 2.76417, 26.141011], [2.302986, 2.785338, 33.883198], [2.338021, 2.769659, 41.658827], [1.090398, 1.653998, 28.252701], [1.16355, 1.584994, 36.153211], [1.075753, 1.648394, 43.823278], [3.849663, 1.1082, 27.848537], [3.9069, 1.161682, 35.563583], [3.853087, 1.091474, 43.411544], [1.632513, 4.381066, 28.277193], [1.591062, 4.335318, 36.098716], [1.658314, 4.401184, 43.789314], [4.409168, 3.849579, 27.806159], [4.334412, 3.912006, 35.509089], [4.417871, 3.837218, 43.394799], [5.370562, 5.48846, 22.118093], [5.141986, 5.347069, 29.999585], [5.123952, 5.347241, 37.779101], [5.253668, 5.339483, 45.515537], [3.175722, 2.71554, 29.99641], [3.194976, 2.711662, 37.779101], [3.087765, 2.746004, 45.498871], [0.023596, -0.052232, 24.153046], [0.000481, 0.0, 31.935247], [-0.012736, -0.006321, 39.705493], [2.766133, 2.732156, 24.154732], [2.748981, 2.7485, 31.935247], [2.770491, 2.751901, 39.708994], [2.738101, 2.771455, 0.089751], [-0.02678, -0.017308, 28.060411], [0.000481, 0.0, 35.83115], [0.028018, 0.003762, 43.583568], [2.7966, 2.770577, 28.053729], [2.748981, 2.7485, 35.83115], [2.705563, 2.722524, 43.602914], [2.787893, 5.380099, 26.057296], [2.793533, 5.320089, 33.883198], [2.807768, 5.313314, 41.664101], [5.662227, 2.441527, 26.131676], [5.48648, 2.513268, 33.883198], [5.561254, 2.481723, 41.648588], [2.769482, 0.005982, 22.438927], [2.694746, 0.184577, 29.991064], [2.704429, 0.176911, 37.779101], [2.732088, 0.090013, 45.598425], [-0.021253, 3.00358, 29.960732], [0.011482, 2.983732, 37.779101], [-0.17842, 2.986302, 45.455732]]}}, "run_times": ["r²SCAN relaxation of a strained layer in the DFT code, 4 runs (20 atoms): 49 to 107 s each on 16 vCPUs (AMD EPYC, Intel Xeon).", "r²SCAN bands and permittivity of a strained layer in the DFT code (20 atoms): 502 s on 16 vCPUs (Intel Xeon).", "r²SCAN, HSE06, dielectric-dependent hybrid and spin–orbit levels of a strained layer in the DFT code, 2 runs (20 atoms): 143 to 155 s each on 16 vCPUs (AMD EPYC, Intel Xeon).", "r²SCAN bands and permittivity of a strained layer in the DFT code (20 atoms): 79 s on 16 vCPUs (AMD EPYC).", "r²SCAN relaxation of the superlattice (120 atoms): 489 s on 16 vCPUs (Intel Xeon)."]}